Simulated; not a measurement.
{"formula": "Pr2Hf2O5S2", "space_group": "I4/mmm", "property": "electric field gradients and quadrupole couplings", "method": {"name": "r²SCAN", "program": "our DFT code", "known_error": "In our tests on 74 crystals, 83 quadrupole couplings of various elements lay typically 10% from the measured ones, and within 25% four times in five, though small ones can be far off."}, "notes": ["The gradients are for atoms at rest. Vzz is the tensor's principal value of largest size. A coupling is the size of eQVzz/h, for the isotope's tabulated quadrupole moment Q (Stone, IAEA, INDC(NDS)-0833, 2021). A site's number counts its element's sites in the structure's order.", "Spin–orbit coupling is left out, which can move the gradients at and beside Hf. In our tests it moved some heavy elements' by next to nothing, and Bi's in Bi₂Se₃ by over half.", "Any hyperfine field from the 4f moments of Pr is left out.", "The remaining notes are on the crystal's structure and ground state.", "Pr is calculated as trivalent, with its 4f electrons held in the core, so their moment and levels are left out. Its PAW file is pslibrary's, regenerated with an added f projector that was set by agreement with VASP.", "Pr's filled 4f level can really lie above the anions' bands, and narrow the gap greatly.", "The gap in r²SCAN is usually too narrow, unless a real 4f level lies inside it.", "The ground state's values with spin–orbit coupling are our DFT code's without it, plus the changes that VASP finds in r²SCAN, since our DFT code can't add it with our PAW files that hold 4f electrons in the core."], "structure": {"cell": {"a": 4.001, "c": 24.043}, "sites": [["Pr", "4e", 0, 0, 0.3297], ["Hf", "4e", 0, 0, 0.0805], ["O", "2a", 0, 0, 0], ["O", "8g", 0, 0.5, 0.1028], ["S", "4e", 0, 0, 0.2048]], "relaxed_in": "r²SCAN", "starting_structure": "a calculated one from the Alexandria database"}, "values": {"sites": {"Pr": {"Vzz_1e21_V_per_m2": null}, "Hf": {"Vzz_1e21_V_per_m2": 12.6, "asymmetry": 0.0, "isotope": "177Hf", "quadrupole_coupling_size_MHz": 1030, "highest_NQR_line_MHz": 221}, "O1": {"Vzz_1e21_V_per_m2": 0.53, "asymmetry": 0.0, "Vzz_axis": "along c (towards a neighbouring Hf)", "isotope": "17O", "quadrupole_coupling_size_MHz": 0.326, "highest_NQR_line_MHz": 0.098}, "O2": {"Vzz_1e21_V_per_m2": 0.99, "asymmetry": 0.12, "Vzz_axis": "at right angles to c", "isotope": "17O", "quadrupole_coupling_size_MHz": 0.615, "highest_NQR_line_MHz": 0.184}, "S": {"Vzz_1e21_V_per_m2": 0.027, "asymmetry": 0.0, "isotope": "33S", "quadrupole_coupling_size_MHz": 0.045, "highest_NQR_line_MHz": 0.023}}}, "ground_state": {"method": "r²SCAN", "program": "our DFT code", "energy_above_hull_meV_per_atom": 0, "magnetic_order_without_4f_moments": "none"}, "notes_on_the_results": {"notes": ["In 10²¹ V/m², Vzz comes out as +2.54 (asymmetry 0.00) at Pr. That isn't given as a value, since the 4f electrons are frozen as a round shell, which leaves out their own gradient.", "By Löwdin's projections, O1's p orbital along the axis of Vzz holds 1.60 electrons, and the two across it 1.68 each on average; O2's p orbital along the axis of Vzz holds 1.65 electrons, and the two across it 1.68 each on average. These counts move charge from anions to cations, so they compare only between sites with like neighbours, and to about 0.03 electron. In our tests an imbalance of under 0.2 electron followed the gradient poorly."]}, "run_times": {"this_property": ["Our DFT code, r²SCAN single point with electric field gradients (11 atoms, 243 k-points): 8 s on 4 vCPUs (AMD EPYC).", "Our DFT code, r²SCAN single point (11 atoms, 243 k-points): 7 s on 4 vCPUs (AMD EPYC).", "Together these used 60 vCPU-seconds."]}}